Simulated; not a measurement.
{"subject": "Diffusion of one Ti adatom at an A step (with a square microfacet) of Ti(0001)", "series": ["Adatoms at an A step (with a square microfacet) of Ti(0001), in which the adatom changes", "Ti adatoms at an A step (with a square microfacet) of metals' close-packed faces, in which the substrate's metal changes", "Metals' own adatoms at an A step (with a square microfacet) of metals' close-packed faces, in which the metal changes"], "substrate": "The cell has Ti₁₀₈ and one adatom, in 8.70 × 20.62 Å at 90°, and is 25.1 Å high. It was cut from the hcp crystal (a = 2.901 Å in PBEsol, and r²SCAN+rVV10's c/a of 1.580), with close-packed rows along x, and its lowest 54 atoms are held. The slab is the vicinal (1 0 -1 8) face, whose straight steps have no kinks and lie only four or five rows apart. In PBEsol the slab's moments of over 0.3 μB are of both signs. The clean slab was relaxed in each semilocal method, also from one random shake, which found nothing lower by over 0.02 eV. No other reconstruction was tried, whatever the real face does.", "method": {"PBEsol": "Plane-wave PAW in the DFT code, with a cutoff of 420 eV (the middle of a smooth one), 4 × 2 k-points shifted off Γ, Gaussian smearing of 0.15 eV extrapolated to zero, and a dipole correction. Spin is collinear, with a free moment. Each site and saddle is converged to 0.03 eV/Å on DFT's own forces, and each saddle's DFT curvature along its path is negative or nearly zero, unless a doubt says otherwise. Forces had an SCF tolerance of 1e-6 eV an atom, which is looser than the default. Each energy had the default, and the program's search for lower electronic states. In a magnetic slab that search keeps the order of the slab's moments.", "r²SCAN+rVV10": "Converged in the same way at its own lattice constant (+0.9%), with a cutoff of 450 eV. Its points began at PBEsol's, and it had no search of its own for other sites or paths.", "RPBE": "Converged in the same way at its own lattice constant (+2.3%), with a cutoff of 420 eV. Its points began at PBEsol's, and it had no search of its own for other sites or paths.", "search": "The learned potential PET-MAD-S v1.6.0 and then PET-OMat-S v1.0.0, corrected to this case's 37 PBEsol points, proposed the structures. From 20 unlike places it found 3 sites and traced 2 paths between sites, and 2 exchanges with one surface atom, of which DFT followed the lowest if it came within about 0.6 eV of the hops. Every energy here is DFT's, but which sites a saddle joins, and the stability of each point in other directions, rest on that corrected potential.", "left_out": "The energies have no zero-point or thermal part, and no spin–orbit coupling. The cell is neutral, and the surface has no defects but those named."}, "known_errors": ["Against 5 measured barriers along steps, r²SCAN+rVV10's median error is 35% (0.27 eV), and against 10 measured Ehrlich–Schwoebel barriers it is 0.15 eV (120% of their mean size), with 0.68 eV the worst. PBEsol's are 39% and 136%, and RPBE's 30% and 98%. Always guessing the median measured value would err by 18% and 0.05 eV (44%), so both miss our marks. It was noticed afterwards that one measured descent probably counts from a trap at the step's brink. Counted so, r²SCAN+rVV10's median error falls to 0.10 eV (85%), which still misses. Real steps have kinks, at which descent can be easier. On flat faces, mostly of metals, r²SCAN+rVV10's barriers have a median error of 26% against 87 measurements, which misses our mark of 20%.", "Against 26 measured adsorption energies of metal atoms, nearly all on metals, r²SCAN+rVV10's median error is 26% (0.53 eV; always guessing the measured median gives 15%), and it binds too strongly in 21. That misses our mark of 10%.", "A harder search from other starts, begun on another potential, was made for 7 random cases of this sort (1 slower one had not ended, and may do worse). It changed none of 27 barriers by over 0.03 eV, and 1 more had a value in only one of the searches. Rearranged structures are only met by chance, and it met one over 0.1 eV below the usual search's lowest in none of those cases.", "In 4 random cases at steps, one more layer with a finer k-mesh and more vacuum changed barriers by a mean of 0.02 eV (4% of their mean size) and at most 0.05 eV, and adsorption energies by a mean of 0.01 eV (1% or less of their mean size) and at most 0.01 eV. It changed one case's Ehrlich–Schwoebel barriers by more, from +0.09 to -0.06 eV by a hop, and from -0.07 to -0.16 by exchange. Wider terraces weren't tried. "], "meanings": "An adsorption energy is from the clean slab and the free atom, and is negative where the atom binds. The terrace's hop runs along the step, between the first and second rows behind the edge's own. A barrier for descending counts from the lowest site at the brink, or from the terrace's if the brink has none. An Ehrlich–Schwoebel barrier is the descent's saddle less that of the terrace's hop. In an exchange the adatom takes the place of an atom of the edge, and pushes it out to the step's foot. Exchange on the terrace and along the foot isn't covered, though on some (100) faces it is the terrace's easier move.", "doubts": ["Some of these results are doubtful; see the notes after them."], "energies_eV": {"barrier for hopping along the step's foot": {"PBEsol": 0.343, "r²SCAN+rVV10": 0.364, "RPBE": 0.327}, "barrier for descending by a hop": {"PBEsol": 1.361, "r²SCAN+rVV10": 1.329, "RPBE": 1.236}, "barrier for descending by exchange": {"PBEsol": 0.547, "r²SCAN+rVV10": 0.713, "RPBE": 0.537}, "adsorption energy at the step's foot": {"PBEsol": -5.47, "r²SCAN+rVV10": -4.556, "RPBE": -4.472}}, "not_found": ["PBEsol has no barrier for hopping on the terrace, as its search found no stable site or no path for that."], "agreement_between_methods": ["The barrier for hopping along the step's foot spans 0.037 eV among these 3 methods, or 11% of their mean size.", "The adsorption energy at the step's foot spans 0.998 eV among these 3 methods, or 21% of their mean size.", "Of descent by a hop and descent by exchange, descent by exchange is lower in PBEsol, r²SCAN+rVV10 and RPBE.", "They agree on the sign of each energy that more than one of them gives."], "rates_per_second": {"about": "At 25, 100, 250 and 400 °C, for crossing one copy of that saddle from the site that its barrier counts from, by transition-state theory with no tunnelling or recrossing. Every method takes PBEsol's prefactors, which treat the adatom alone, on a held slab, as a quantum harmonic oscillator. The prefactors haven't been checked against measurements, and an error of 0.1 eV in a barrier changes a rate 49-fold at 25 °C and 5.6-fold at 400 °C.", "hopping along the step's foot": {"prefactor": "4.1e12, 4.1e12, 4.0e12, 4.0e12 (from vibrations of 3.1, 3.5 and 6.4 THz at the site, and 3.2 and 5.5 THz across the saddle)", "PBEsol": "6.5e6, 9.5e7, 2.0e9, 1.1e10", "r²SCAN+rVV10": "2.9e6, 4.9e7, 1.3e9, 7.6e9", "RPBE": "1.2e7, 1.6e8, 2.9e9, 1.4e10", "fastest_over_slowest": "4.2, 3.2, 2.3, 1.9"}, "descending by a hop": {"prefactor": "2.1e12, 2.1e12, 2.1e12, 2.1e12 (from vibrations of 1.7, 2.2 and 6.1 THz at the site, and 1.9 and 5.7 THz across the saddle)", "PBEsol": "2.1e-11, 8.9e-7, 1.7e-1, 1.4e2", "r²SCAN+rVV10": "7.4e-11, 2.4e-6, 3.4e-1, 2.4e2", "RPBE": "2.7e-9, 4.3e-5, 2.6e0, 1.2e3", "fastest_over_slowest": "1.3e2, 49, 16, 8.6"}, "descending by exchange": {"prefactor": "4.1e12, 4.1e12, 4.0e12, 4.0e12 (assumed to be that for hopping along the step's foot, so these rates may be tenfold off or more)", "PBEsol": "2.3e3, 1.7e5, 2.2e7, 3.2e8", "r²SCAN+rVV10": "3.6e0, 9.5e2, 5.5e5, 1.8e7", "RPBE": "3.4e3, 2.3e5, 2.7e7, 3.8e8", "fastest_over_slowest": "9.4e2, 2.4e2, 50, 21"}}, "sites_and_saddles_in_PBEsol": {"site at the brink": {"nearest_neighbours_A": "1 Ti at 2.22", "distance_beyond_the_edge's_row_A": -2.19, "height_over_the_edge's_row_A": 1.83, "most_displaced_atom_of_the_slab": "Ti, by 0.47 Å", "adatom's_Hirshfeld_moment_muB_along_the_top_layer's": 1.03, "change_in_the_work_function_eV": -0.16, "atoms_around_the_adatom_A": "Ti 0.00 0.00 0.00; Ti 0.01 0.21 -2.21; Ti -1.32 2.40 -1.19; Ti 1.35 2.40 -1.19; Ti -2.75 0.13 -1.65; Ti 2.77 0.13 -1.65; Ti -1.43 -2.27 -2.20; Ti 1.45 -2.27 -2.20"}, "saddle of the descent by a hop": {"nearest_neighbours_A": "1 Ti at 2.18", "distance_beyond_the_edge's_row_A": 0.87, "height_over_the_edge's_row_A": 1.35, "most_displaced_atom_of_the_slab": "Ti, by 0.58 Å", "adatom's_Hirshfeld_moment_muB_along_the_top_layer's": 1.33, "change_in_the_work_function_eV": -0.2, "adatom's_rough_share_of_the_motion_along_the_path": 0.93, "atoms_around_the_adatom_A": "Ti 0.00 0.00 0.00; Ti 0.00 -0.69 -2.07; Ti -2.74 -0.42 -1.44; Ti 2.74 -0.42 -1.44; Ti 0.00 1.83 -2.97; Ti -1.55 -2.84 -1.86; Ti 1.55 -2.84 -1.86"}, "saddle of the descent by exchange": {"nearest_neighbours_A": "1 Ti at 2.50, 1 Ti at 2.60, 1 Ti at 2.64", "distance_beyond_the_edge's_row_A": -0.76, "height_over_the_edge's_row_A": 1.35, "most_displaced_atom_of_the_slab": "Ti, by 1.15 Å, with its neighbours 1 Ti at 2.33, 1 Ti at 2.50 Å", "adatom's_Hirshfeld_moment_muB_along_the_top_layer's": 1.02, "change_in_the_work_function_eV": -0.17, "adatom's_rough_share_of_the_motion_along_the_path": 0.36, "atoms_around_the_adatom_A": "Ti 0.00 0.00 0.00; Ti 0.22 2.17 -1.23; Ti 1.39 -1.31 -1.76; Ti -1.46 -1.36 -1.73; Ti -2.76 0.96 -1.00; Ti 2.81 0.97 -1.00; Ti -1.36 0.80 -3.27; Ti 1.44 0.82 -3.36"}, "site at the step's foot": {"nearest_neighbours_A": "1 Ti at 2.60, 2 Ti at 2.66, 2 Ti at 2.94", "distance_beyond_the_edge's_row_A": 2.78, "height_over_the_edge's_row_A": -0.15, "most_displaced_atom_of_the_slab": "Ti, by 0.21 Å", "adatom's_Hirshfeld_moment_muB_along_the_top_layer's": 0.13, "change_in_the_work_function_eV": -0.08, "atoms_around_the_adatom_A": "Ti 0.00 0.00 0.00; Ti 0.00 1.89 -1.79; Ti -1.42 -0.52 -2.19; Ti 1.42 -0.52 -2.19; Ti -1.40 -2.54 -0.49; Ti 1.40 -2.54 -0.49; Ti -2.86 1.87 -1.50; Ti 2.87 1.87 -1.50; Ti 0.00 -3.09 -2.75"}, "saddle along the step's foot": {"nearest_neighbours_A": "1 Ti at 2.43, 2 Ti at 2.81, 1 Ti at 2.88", "distance_beyond_the_edge's_row_A": 2.92, "height_over_the_edge's_row_A": -0.18, "most_displaced_atom_of_the_slab": "Ti, by 0.18 Å", "adatom's_Hirshfeld_moment_muB_along_the_top_layer's": 1.18, "change_in_the_work_function_eV": -0.06, "adatom's_rough_share_of_the_motion_along_the_path": 0.91, "atoms_around_the_adatom_A": "Ti 0.00 0.00 0.00; Ti 0.00 -0.70 -2.33; Ti -1.39 1.78 -1.67; Ti 1.39 1.78 -1.67; Ti 0.00 -2.81 -0.62; Ti -2.78 -0.69 -2.06; Ti 2.79 -0.69 -2.05; Ti -2.85 -2.85 -0.40; Ti 2.85 -2.85 -0.40"}}, "clean_surface": {"work_function_eV": {"PBEsol": 4.03, "r²SCAN+rVV10": 3.87, "RPBE": 3.72}, "largest_Hirshfeld_moment_of_an_atom_muB": {"PBEsol": 0.54, "r²SCAN+rVV10": 1.8, "RPBE": 1.23}}, "free_atom": {"moment_muB": {"PBEsol": 4.0, "r²SCAN+rVV10": 4.0, "RPBE": 3.7}, "note": "Each is that method's lowest state, while the real atom has 2 unpaired electrons (by ASE's table)."}, "notes_on_the_results": {"doubts": ["For the site at the brink and saddle of the descent by a hop, the program warned in PBEsol that it couldn't confirm the electronic state as the lowest.", "The methods give the adatom unlike spins at its lowest site, with 0.1 μB in PBEsol, 1.6 μB in r²SCAN+rVV10 and 1.1 μB in RPBE."]}, "run_times": ["r²SCAN+rVV10 relaxation of a bulk metal in the DFT code (2 atoms): 12 s on 8 vCPUs (AMD EPYC).", "r²SCAN+rVV10 relaxation of a clean slab (108 atoms): 258 s on one H100.", "PBEsol relaxation of a bulk metal in the DFT code (2 atoms): 9 s on 8 vCPUs (AMD EPYC).", "PBEsol relaxation of a clean slab (108 atoms): 36 s on one H100.", "PBEsol relaxation of a clean slab (108 atoms): 3,318 s on 16 vCPUs (Intel Xeon 6975P-C).", "search for sites and paths on the learned potential PET-MAD-S v1.6.0 (109 atoms): 603 s on 8 vCPUs (AMD EPYC).", "PBEsol single points that steer the search in the DFT code, 7 runs (109 atoms): 2,707 to 8,290 s each on 16 vCPUs (AMD EPYC 9755, Intel Xeon 6975P-C, Intel Xeon Platinum 8375C).", "search for sites and paths on the learned potential PET-OMat-S v1.0.0, corrected to the DFT points so far, 4 runs (109 atoms): 205 to 340 s each on 8 vCPUs (AMD EPYC, Intel Xeon).", "PBEsol points that settle a minimum, and its search for lower states, in the DFT code, 2 runs (109 atoms): 8,699 to 17,373 s each on 16 vCPUs (Intel Xeon Platinum 8175M, Intel Xeon Platinum 8375C).", "PBEsol points that settle a saddle, and its search for lower states, in the DFT code, 2 runs (109 atoms): 7,731 to 16,392 s each on 16 vCPUs (AMD EPYC 9755, Intel Xeon 6975P-C).", "convergence of a site or saddle in the DFT code, with no result as it ran out of memory: 6,471 s on 16 vCPUs (Intel Xeon 6975P-C).", "PBEsol points that settle a saddle, and its search for lower states, in the DFT code (109 atoms): 5,424 s on 32 vCPUs (AMD EPYC 9755).", "PBEsol single point of a clean slab, with the search for lower states, in the DFT code (108 atoms): 70 s on one H100.", "PBEsol states of a free atom in the DFT code (1 atoms): 24 s on 8 vCPUs (AMD EPYC).", "PBEsol single points for the adatom's vibrations in the DFT code, 4 runs (109 atoms): 2,091 to 3,624 s each on 16 vCPUs (AMD EPYC 9755, Intel Xeon 6975P-C).", "r²SCAN+rVV10 single point of a clean slab, with the search for lower states, in the DFT code (108 atoms): 91 s on one H100.", "r²SCAN+rVV10 states of a free atom in the DFT code (1 atoms): 146 s on 8 vCPUs (AMD EPYC).", "r²SCAN+rVV10 points that settle a minimum, and its search for lower states, in the DFT code, 2 runs (109 atoms): 2,907 to 3,195 s each on 32 vCPUs (AMD EPYC 9755).", "r²SCAN+rVV10 points that settle a saddle, and its search for lower states, in the DFT code, 3 runs (109 atoms): 2,229 to 11,527 s each on 32 vCPUs (AMD EPYC 9755, Intel Xeon 6975P-C).", "RPBE relaxation of a bulk metal in the DFT code (2 atoms): 9 s on 8 vCPUs (AMD EPYC).", "RPBE relaxation of a clean slab, 2 runs (108 atoms): 24 to 63 s each on one H100.", "RPBE single point of a clean slab, with the search for lower states, in the DFT code (108 atoms): 40 s on one H100.", "RPBE states of a free atom in the DFT code (1 atoms): 65 s on 8 vCPUs (AMD EPYC).", "RPBE points that settle a minimum, and its search for lower states, in the DFT code, 2 runs (109 atoms): 2,516 to 3,629 s each on 16 vCPUs (AMD EPYC 9755, Intel Xeon 6975P-C).", "RPBE points that settle a saddle, and its search for lower states, in the DFT code, 3 runs (109 atoms): 2,738 to 3,849 s each on 16 vCPUs (AMD EPYC 9755, Intel Xeon 6975P-C)."]}